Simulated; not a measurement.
{"formula": "K2Cu3Zn(PO4)3F", "space_group": "P2_1/m", "property": "band gap", "method": {"name": "HSE06, without phonons or spin–orbit coupling", "program": "dft", "known_error": "In our tests on nine magnetic oxides of copper, HSE06's gap was always wider than the measured one, by 1.4 eV on average."}, "notes": ["Excitations within a partly filled d shell can absorb light far below this gap.", "Coordinates of k are in the reciprocal axes of the conventional cell.", "The remaining notes are on the crystal's structure and ground state.", "r²SCAN can choose the wrong magnetic order, or give one to a crystal that really has none."], "structure": {"cell": {"a": 4.885, "b": 14.414, "c": 7.898, "beta": 90.09}, "sites": [["K", "2a", 0, 0, 0], ["K", "2e", 0.0523, 0.25, 0.3642], ["Cu", "2c", 0, 0, 0.5], ["Cu", "4f", 0.4315, 0.637, 0.3555], ["Zn", "2e", 0.5315, 0.25, 0.0475], ["P", "2e", 0.0267, 0.25, 0.8226], ["P", "4f", 0.4977, 0.5669, 0.7045], ["O", "2e", 0.3452, 0.25, 0.8283], ["O", "2e", 0.9197, 0.25, 1.0061], ["O", "4f", 0.064, 0.662, 0.2726], ["O", "4f", 0.1916, 0.5768, 0.6594], ["O", "4f", 0.331, 0.0791, 0.4637], ["O", "4f", 0.4158, 0.1408, 0.1694], ["O", "4f", 0.4405, 0.5285, 0.2184], ["F", "2e", 0.5609, 0.25, 0.5124]], "relaxed_in": "r²SCAN", "starting_structure": "a measured one from the Crystallography Open Database"}, "values": {"band_gap_eV": 4.05, "gap_type": "indirect, but nearly direct", "valence_top_at": "zone-boundary point k = (0.5, 0.5, −0.5)", "conduction_bottom_at": "zone-boundary point k = (0.5, 0.5, 0)", "least_direct_gap_eV": 4.06, "least_direct_gap_at": "zone-boundary point k = (0.5, 0.5, −0.5)", "sizes_of_the_largest_moments_within_atomic_spheres_μB": {"Cu": 0.77}}, "ground_state": {"method": "r²SCAN", "program": "dft", "energy_above_hull_meV_per_atom": 0, "band_gap_eV": 1.71, "magnetic_order": "antiferromagnetic"}, "run_times": {"this_property": ["HSE06 single point with band energies (44 atoms, 18 k-points, bands at 6 k-points, spin-polarised): 90 s on 32 vCPUs (AMD EPYC)."]}}